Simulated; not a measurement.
{"formula": "CuAlP2Se6", "space_group": "R3", "property": "spin–orbit splittings at the band edges", "method": {"name": "r²SCAN with spin–orbit coupling", "program": "dft", "known_error": "In our tests on 11 semiconductors with no atom heavier than tellurium, r²SCAN's split-off energies were typically 5% under the measured ones (in Carrier and Wei, arXiv:cond-mat/0403409), while its gaps are usually too narrow, and its spin splittings have had only one test against measurement (Sakano et al., arXiv:1205.3005)."}, "notes": ["The bands, and so the gap, were made self-consistent with spin–orbit coupling, with no atom moved.", "Coordinates of k are in the reciprocal axes of the conventional cell.", "The remaining notes are on the crystal's structure and ground state.", "r²SCAN+rVV10 puts Cu's and Ag's filled d levels too high, so such a compound's gap is typically 0.6 to 1.1 eV too narrow, and can close."], "caution": "The crystal's structure or ground state is in some doubt; see the notes after the results.", "structure": {"cell": {"a": 6.299, "c": 20.07}, "sites": [["Cu", "3a", 0, 0, 0], ["Al", "3a", 0, 0, 0.4033], ["P", "3a", 0, 0, 0.6747], ["P", "3a", 0, 0, 0.7848], ["Se", "9b", 0.0105, 0.3477, 0.1454], ["Se", "9b", 0.0252, 0.6497, 0.9774]], "relaxed_in": "r²SCAN+rVV10", "starting_structure": "a calculated one from the Materials Project"}, "values": {"r²SCAN_gap_without_the_coupling_eV": 1.67, "r²SCAN_gap_with_the_coupling_eV": 1.63, "valence_top_at": "near k = (0, 0, 0.75)", "conduction_bottom_at": "Γ", "valence_spin_splitting_meV": 19, "conduction_spin_splitting_meV": 0, "conduction_spin_splitting_coefficient_α_eV_Å": 0.28}, "ground_state": {"method": "r²SCAN+rVV10", "program": "dft", "energy_above_hull_meV_per_atom": 0, "magnetic_order": "none"}, "notes_on_the_results": {"notes": ["Without the coupling, neither edge is a threefold level that lies clear of the other bands, so no split-off energy is given.", "Spins at the valence edge: the band's two branches lie 19 meV apart, with their spins along [0 0 1]. The edge is a valley away from the k-points at which time reversal makes them meet, so it has no linear coefficient. Of such points the band comes nearest to the edge at Γ, 19 meV lower, near which its branches part by 2αk, with α of 0.06 eV Å along [0 0 1] and next to nothing across it.", "Spins at the conduction edge: the band's two branches lie within 1 meV of each other. Near Γ they part by 2αk, with a linear coefficient α of 0.28 eV Å across [0 0 1] and 0.05 along it. The spins circle round the point at right angles to k, in Rashba's pattern. Their component along any one axis makes up at most 49% of their squared length, with each direction of k weighted by its splitting squared. Rashba's pattern makes up 98% of the spins' squared length, with the same weights.", "The remaining notes are on the crystal's structure and ground state.", "The crystal's relaxation moved far from the starting structure."]}, "run_times": {"this_property": ["r²SCAN single point, 2 runs (10 atoms): 11 s (50 k-points) and 23 s (196 k-points) on 4 vCPUs (AMD EPYC).", "r²SCAN single point with band energies, 3 runs (10 atoms, 50 k-points): from 14 s (bands at 25 k-points) to 20 s (bands at 64 k-points) on 4 vCPUs (AMD EPYC), summing to 49 s.", "r²SCAN+SOC single point with band energies (10 atoms, 50 k-points, with a search for the band edges over many further k-points): 22 s on 16 vCPUs (AMD EPYC).", "Together these used 11 vCPU-minutes."]}}